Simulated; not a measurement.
{"formula": "Ta4Nb3W", "space_group": "Pmna", "property": "plasma frequency and Fermi velocity", "method": {"name": "r²SCAN", "program": "The DFT code and BoltzTraP2 26.3.1", "known_error": "In our tests on 28 metals, its plasma frequencies missed the measured ones by 13% in the median and were mostly too high, most of all in the magnets Fe and FeSn, at 1.7 and 2.6 times the measured."}, "notes": ["BoltzTraP2 interpolated the bands from 6119 irreducible k-points. The sums over the Fermi surface are at 300 K, without spin–orbit coupling. The plasma frequency is Drude's, unscreened. All electrons are taken to have one mean free path λ, which isn't calculated. Correlations that make electrons heavier are left out."], "caution": "The crystal's structure or ground state is in some doubt; see the notes after the results.", "structure": {"cell": {"a": 6.556, "b": 6.577, "c": 6.566}, "sites": [["Ta", "2a", 0, 0, 0], ["Ta", "2d", 0, 0.5, 0], ["Ta", "4g", 0.25, 0.2552, 0.25], ["Nb", "2b", 0.5, 0, 0], ["Nb", "4g", 0.25, 0.7463, 0.25], ["W", "2c", 0.5, 0.5, 0]], "relaxed_in": "r²SCAN", "starting_structure": "a calculated one from the Alexandria database"}, "values": {"plasma_frequency_eV": 7.64, "rms_fermi_velocity_1e5_m_per_s": 5.82, "resistivity_times_mean_free_path_1e-16_ohm_m2": 5.16, "lowest_plasma_frequency_eV": 7.62, "highest_plasma_frequency_eV": 7.67, "resistivity_times_mean_free_path_along_best_axis_1e-16_ohm_m2": 5.13, "resistivity_times_mean_free_path_along_worst_axis_1e-16_ohm_m2": 5.21}, "ground_state": {"method": "r²SCAN", "program": "dft", "energy_above_hull_meV_per_atom": 25, "magnetic_order": "none"}, "notes_on_the_results": {"notes": ["The plasma frequency is 7.67 eV along a, 7.63 along b and 7.62 along c, with a root mean square of 7.64. On their own k-mesh, these sums have 1.17 states per eV and atom at the Fermi level.", "The resistivity times λ is 5.13 × 10⁻¹⁶ Ω m² along a, 5.15 along b and 5.21 along c, with a harmonic mean of 5.16.", "The remaining notes are on the crystal's structure and ground state.", "Another structure of this formula, one from Alexandria in space group P4/mmm, lies 7 meV per atom below the crystal."]}, "run_times": {"this_property": ["r²SCAN single point with band energies, 19 runs (16 atoms, 150 k-points): from 9 s (bands at 128 k-points) to 88 s (bands at 874 k-points) on 16 vCPUs, summing to 17 min.", "BoltzTraP2, band interpolation and Boltzmann transport, 5 runs (16 atoms, 18 bands): from 6 s (54 irreducible k-points) to 28 s (2,210 irreducible k-points) on 4 vCPUs (AMD EPYC), summing to 60 s.", "BoltzTraP2, band interpolation and Boltzmann transport (16 atoms, 18 bands, 6,119 irreducible k-points): 2.0 min on 32 vCPUs (AMD EPYC).", "Together these used 5.6 vCPU-hours."]}}